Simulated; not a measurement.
{"formula": "ZnS", "space_group": "P6_3mc", "property": "point defect", "of": {"defect": "In on Zn's site", "site": ["Zn", "2b", "1/3", "2/3", 0.75]}, "method": {"name": "DD-RSH-CAM supercell at one k-point, with the atoms held where r²SCAN left them after a search in PBEsol, and corrected for its size", "program": "VASP 6.6.1, with our DFT code for the band gap and the permittivities, and pydefect 0.10.1 for the correction", "known_error": "Seventeen donors' levels were 0.19 eV from measured ones on average, but the six deeper than 0.1 eV were 0.4 off and the worst 1.7."}, "notes": ["VASP then ran DD-RSH-CAM on four of the defect's structures and on the perfect cell, with the atoms held. Those are the states that were stable in r²SCAN or might become so, and the hybrid hasn't tested any other charge. The valence-band top is the perfect cell's highest level, moved by r²SCAN's step from its k-point to the true top, and the gap of 4.1 eV is DD-RSH-CAM's by our DFT code. DD-RSH-CAM's share of exact exchange falls from 100% at short range to 18% at long range, which is the inverse of the crystal's electronic permittivity, and is half way between at 0.4 Å.", "Only the nearest neighbours are listed, so longer bonds may be left out.", "The remaining notes are on the crystal's structure and ground state.", "The gap in r²SCAN is typically 20 to 30% too narrow, by our tests."], "caution": "Some of these results are doubtful; see the notes after them.", "structure": {"cell": {"a": 3.81, "c": 24.913}, "sites": [["Zn", "2a", 0, 0, 0], ["Zn", "2b", "1/3", "2/3", 0.1249], ["Zn", "2b", "1/3", "2/3", 0.3751], ["Zn", "2b", "1/3", "2/3", 0.75], ["S", "2a", 0, 0, 0.0937], ["S", "2b", "1/3", "2/3", 0.2186], ["S", "2b", "1/3", "2/3", 0.4688], ["S", "2b", "1/3", "2/3", 0.8438]], "relaxed_in": "r²SCAN", "starting_structure": "a measured one from the Crystallography Open Database"}, "values": {"host_band_gap_eV": 4.1, "stable_charges": [1, -1], "further_charges_may_be_stable": true, "transition_levels": [{"charges": "+1/-1", "above_valence_band_eV": 3.66, "below_conduction_band_eV": 0.44}]}, "ground_state": {"method": "r²SCAN", "program": "our DFT code", "energy_above_hull_meV_per_atom": 0, "magnetic_order": "none"}, "notes_on_the_results": {"notes": ["Charges from +1 to −1 were calculated, in a supercell of 112 atoms whose images lie 10.1 Å apart. There, at one mean-value k-point, away from Γ, VASP relaxed twelve defect structures with PBEsol, and then, with r²SCAN, the best at each charge that the defect held. A relaxation stops, often at its first step in the second functional, once it is predicted to gain under 4 meV more in the first or 8 meV in the second, and that gain is counted. One that runs out of steps may have up to 50 meV left. The size correction (after Kumagai and Oba) uses a static permittivity of 8.5 to 8.6 by axis. Of three sites it is on the one that is lowest at a charge of +1, by 0.01 and 0.02 eV in PBEsol. Its other charges were started only there, and on another site its levels may differ. Of the four sites that Zn has, only three were calculated.", "As the Fermi level rises through the gap, the defect's charge goes from +1 to −1. (+1/−1) lies 3.66 eV above the valence-band top and 0.44 eV below the conduction-band bottom. It takes more than one electron at once, but there the charge 0 lies 0.02 eV higher, so near that a negative U isn't shown.", "Counting from the valence-band top, the study from r²SCAN's energies, in HSE06's gap of 3.4 eV, has (+1/0) at 2.76 eV. That puts (+1/0) 0.63 eV below HSE06's conduction-band bottom. That study's energy at a charge of 0 isn't plain r²SCAN's, whose self-interaction tends to spread a carrier. The trapped electron's energy is taken from its orbital, as calculated in the same structure without that carrier. Not all of that study's levels are settled.", "At a charge of +1, it has 4 S at 2.46 Å, where Zn had 4 S at 2.34 Å. At a charge of −1, it has 4 S at 2.69 to 2.99 Å and 2 Zn at 3.07 to 3.13 Å, where Zn had 4 S at 2.34 Å, and lies 0.9 Å off the site.", "With self-interaction taken out, the study in r²SCAN traps an electron 0.63 eV from the conduction-band bottom, at a charge of 0. Methods can differ by half an eV or more on such a carrier, even on one structure.", "No starting structure put a second electron into the first one's distortion, so a state with two may lie lower than any here, which would deepen its level or add one.", "Another form of this crystal is 1 meV per atom lower, so this one may be unstable to a distortion that this supercell can't hold."]}, "run_times": {"this_property": ["Our DFT code, r²SCAN DFPT permittivity and Born charges with their ground state (16 atoms, 98 k-points, further k-points of its own for the field's response): 71 s on 16 vCPUs (Intel Xeon).", "Our DFT code, RPA@r²SCAN dielectric matrix at one q-point with its ground state (16 atoms, 4 k-points, 1,307 empty bands, 150 eV screening cutoff): 30 s on 16 vCPUs (AMD EPYC).", "Our DFT code, DD-RSH-CAM single point (16 atoms, 36 k-points): 65 s on 16 vCPUs (AMD EPYC).", "Our DFT code, r²SCAN single point (16 atoms, 36 k-points): 8 s on 4 vCPUs (Intel Xeon 6975P-C).", "Our DFT code, HSE06 single point (16 atoms, 36 k-points): 28 s on 16 vCPUs (AMD EPYC).", "Our DFT code, r²SCAN single point with band energies (16 atoms, 128 k-points, bands at 4 k-points): 19 s on 4 vCPUs (Intel Xeon 6975P-C).", "Our DFT code, r²SCAN DFPT Γ-point phonons, permittivity and Born charges with their ground state (16 atoms, 98 k-points, further k-points of its own for the field's response): 97 s on 16 vCPUs (AMD EPYC).", "pydefect, finite-size charge corrections, 18 runs: 2 to 5 s each on 4 vCPUs, summing to 57 s.", "Its runs, timed or not, include those on the perfect crystal, and the semilocal search for the defect's structures."]}}